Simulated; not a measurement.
{"material": "amorphous SiO₂/largely crystalline HfO₂ with an oxide layer of 50% Be and 50% V, at 10.9×10¹⁴ cations/cm²", "family": "thinner and thicker dipole layers between amorphous silica and largely crystalline hafnia", "design": {"dopant": "V", "codopant": "Be", "share": 50, "cations": 12}, "added_cations_1e14_per_cm2": {"Be": 5.44, "V": 5.44}, "method": "Learned potentials made this structure. NEP89 quenched the two films, and PET-MAD relaxed them, and then, with every mass set to 25 u, melted the middle of the stack at 5000 K, held it at 3200 K for 4.5 ps, cooled it to 1400 K in 9 ps and then to 100 K, and relaxed it. r²SCAN at 500 eV (PAW, Γ point, dipole correction) then relaxed it for up to 12 steps, towards 0.12 eV/Å. Atoms tagged 0 stayed where the potentials put them, and those tagged 2 moved as one body. The undoped stacks' and crystalline oxides' values were calculated beforehand in the DFT code, with the same PAW files. A threshold shift is the vacuum step of a blank, which is the same stack with a layer of HfO₂, less this stack's. The blank's layer has as many cations as this one. What HSE06 adds to the blank is taken from a blank with eight. No cell was tested for whether bonds still join the silica to the hafnia.", "check_against_measurements": "At this dose the method failed its check. With La, Al and Y, mean shifts from the blank were 0.37 V off, where predicting no shift gives 0.29, though the three came out in the measured order. From the stack with no layer, which wasn't the check's zero, they were 0.20 V off. The measured values were interpolated or scaled from other doses, and the other elements and quantities are unchecked at this one. No measured shift was compared for Be. No measured shift was compared for V.", "limits": "There is no silicon channel, gate metal or fixed charge, and the layer was put at the interface by hand. The potentials have no explicit long-range electrostatics. PET-MAD's energies favour large dipoles more than r²SCAN's do, so it probably exaggerates differences between layers. The slab's free faces can set its gap. The melt's height is fixed by an assumed volume for each oxide, which the added thickness mostly repeats.", "note": "This is one small glass. Its step scatters from glass to glass by 0.6 to 1.2 V, depending on the layer, so only the mean of many is a prediction. A state's shares are as the DFT code divides it among the atoms, and another division would give other shares.", "zero_of_the_shifts": "The blank only adds HfO₂ to HfO₂, which should shift nothing, yet its vacuum step lies 0.41 ± 0.05 V from that of the stack with no layer, for an unknown cause. So the zero of these shifts is unsure by about that much, and those from the blank were mostly more negative than the measured ones. This layer's mean shift is negative from the blank and positive from the stack with no layer, so the calculation doesn't show which way it moves a threshold.", "threshold_shift_of_all_cells_V": {"mean": -0.042, "standard_error": 0.078, "cells": 124, "mean_from_the_stack_with_no_layer": 0.357}, "r2SCAN": {"vacuum_step_hafnia_less_silica_eV": -1.828, "slab_gap_eV": 2.28, "highest_filled_state_shares": {"O": 0.93, "Si": 0.02, "Hf": 0.02, "V": 0.01, "Be": 0.01}, "lowest_empty_state_shares": {"O": 0.28, "Si": 0.0, "Hf": 0.03, "V": 0.69, "Be": 0.0}, "threshold_shift_V": 0.111, "largest_force_left_eV_per_angstrom": 0.105, "dopants": {"Be": {"effective_coordination_number": 3.24, "oxygen_bond_angstrom": 1.565, "share_of_its_oxygens_on_Si": 0.41, "share_of_its_oxygens_on_Hf": 0.35}, "V": {"effective_coordination_number": 3.83, "oxygen_bond_angstrom": 1.711, "share_of_its_oxygens_on_Si": 0.23, "share_of_its_oxygens_on_Hf": 0.41}}, "Si_O_Si_bridges": 41, "oxygens_on_one_Si": 14, "O_O_bonds": 0}, "structure_from_the_learned_potentials": {"cell_angstrom": [10.5, 10.5, 30.0], "elements": "O O Si O O O O O O Si Si Si Si O O Si O Si O O O Si Si O O Si O O Si O O O O Si O Si Si O O Si O O O O O O O O Si O O O Si O O O O Si Si Si Si O Si Si O O O O O Si O O Hf O O Hf O Hf Hf O O O Hf Hf O O Hf O Hf O Hf O O O Hf O Hf O O O O O Hf O O O O O O O O O O O O O O O O Hf O O Hf Hf O O O Hf O O Hf Hf O O O Hf O O Hf Hf O Hf Hf Hf O O V V O Be O V O O V O Be O O O O O O V O O O O Be Be O Be Be V O O O", "tags": "110010010100100011101110111010101001111001101001011001010110000100111010212121212121211122222212111112212222111211112111111211222211222212212122111111111111111111111111111111111", "positions_angstrom": [[8.502, 8.572, 12.292], [4.526, 8.292, 9.909], [0.344, 5.976, 6.216], [9.718, 9.804, 5.405], [5.025, 1.824, 9.939], [4.152, 6.838, 7.903], [7.251, 0.693, 5.289], [9.271, 4.392, 11.34], [0.529, 8.757, 7.524], [5.862, 0.753, 10.779], [0.458, 9.596, 8.896], [3.5, 6.407, 6.476], [2.959, 0.426, 17.572], [6.832, 5.11, 6.766], [0.654, 3.058, 7.948], [5.507, 4.121, 6.635], [6.866, 10.447, 9.774], [9.615, 8.331, 11.114], [7.945, 5.552, 9.153], [6.113, 8.684, 7.909], [2.311, 2.189, 9.794], [5.223, 3.422, 9.736], [8.513, 5.643, 10.65], [4.323, 5.068, 6.019], [1.084, 4.936, 14.14], [1.835, 9.201, 11.485], [1.995, 1.701, 14.326], [5.189, 3.599, 8.143], [0.829, 2.062, 9.194], [5.562, 2.706, 5.763], [7.309, 5.981, 11.669], [8.28, 10.356, 7.492], [6.629, 1.505, 11.971], [6.818, 10.139, 8.176], [4.544, 0.043, 5.373], [2.764, 3.216, 10.966], [2.782, 1.08, 13.046], [4.833, 10.239, 11.475], [9.641, 9.303, 9.825], [5.759, 1.071, 5.926], [3.595, 9.379, 7.523], [7.585, 8.849, 17.461], [6.466, 3.892, 10.592], [9.48, 6.137, 7.146], [1.444, 4.067, 11.392], [8.721, 3.647, 7.496], [3.735, 7.748, 5.514], [1.711, 9.201, 9.867], [0.486, 8.895, 5.889], [10.292, 2.259, 10.423], [0.456, 8.534, 12.023], [1.92, 6.02, 6.694], [4.563, 8.34, 8.327], [5.976, 2.296, 17.385], [1.916, 9.595, 5.445], [3.912, 4.168, 10.396], [0.292, 7.362, 5.32], [4.614, 8.624, 11.486], [6.896, 2.26, 13.356], [8.717, 0.44, 6.021], [3.476, 9.358, 5.895], [0.119, 4.393, 5.738], [10.071, 3.192, 6.732], [10.48, 3.366, 11.61], [9.642, 1.796, 6.019], [0.574, 0.648, 8.52], [3.293, 5.757, 21.046], [10.183, 5.29, 16.277], [3.344, 2.367, 12.247], [8.234, 5.179, 7.633], [9.598, 6.829, 10.597], [5.866, 0.78, 7.522], [6.588, 5.919, 23.184], [4.6, 4.867, 18.943], [4.84, 7.033, 22.893], [6.791, 5.106, 15.302], [6.587, 4.546, 24.656], [4.648, 3.754, 20.616], [1.341, 3.256, 24.284], [6.288, 5.79, 20.918], [3.09, 4.547, 24.655], [6.658, 0.495, 21.198], [8.34, 8.506, 24.28], [10.335, 3.732, 17.855], [1.342, 9.761, 22.698], [7.945, 3.492, 16.073], [8.175, 1.486, 20.232], [0.039, 2.663, 13.064], [3.088, 5.919, 23.182], [3.089, 9.796, 24.656], [10.089, 0.673, 23.18], [10.089, 4.549, 24.657], [3.09, 2.106, 24.711], [6.59, 7.356, 24.709], [1.42, 4.965, 20.382], [1.341, 4.51, 22.7], [1.424, 1.57, 20.189], [0.301, 3.25, 19.843], [10.146, 7.697, 17.467], [7.927, 0.706, 16.211], [3.668, 8.447, 20.714], [8.338, 4.511, 22.701], [8.34, 3.255, 24.284], [8.924, 2.144, 18.323], [10.09, 2.107, 24.708], [3.088, 7.355, 24.707], [4.84, 1.784, 22.894], [10.09, 7.358, 24.708], [10.399, 7.556, 14.498], [4.964, 5.249, 15.982], [6.684, 3.896, 13.329], [8.338, 9.76, 22.696], [10.094, 5.626, 21.119], [8.158, 7.109, 19.421], [8.177, 9.019, 14.913], [1.624, 4.783, 18.329], [8.339, 7.035, 22.893], [4.281, 0.135, 18.502], [6.911, 0.457, 18.833], [4.881, 10.276, 20.492], [5.022, 1.975, 19.922], [3.682, 1.19, 16.302], [1.577, 7.996, 17.958], [6.589, 0.67, 23.184], [1.234, 9.626, 19.392], [2.944, 0.432, 21.09], [10.089, 9.799, 24.65], [1.34, 8.506, 24.28], [4.839, 9.757, 22.699], [1.341, 1.787, 22.893], [8.246, 5.159, 20.419], [1.76, 8.68, 20.948], [4.84, 4.508, 22.698], [6.59, 2.106, 24.71], [6.59, 9.797, 24.655], [4.84, 8.503, 24.282], [2.713, 3.218, 20.661], [8.339, 1.786, 22.892], [3.089, 0.67, 23.184], [3.46, 5.27, 17.222], [1.339, 7.036, 22.892], [4.733, 6.9, 19.901], [10.088, 5.921, 23.184], [4.84, 3.254, 24.282], [2.299, 9.576, 17.01], [2.543, 3.81, 15.917], [1.356, 3.218, 14.892], [4.819, 0.594, 15.154], [5.755, 9.874, 15.74], [6.664, 4.568, 11.912], [3.845, 0.086, 13.811], [9.407, 8.922, 13.857], [8.289, 1.781, 13.84], [5.858, 8.637, 19.606], [8.459, 7.325, 17.794], [5.648, 7.864, 12.361], [9.696, 1.465, 13.622], [5.742, 1.872, 14.488], [3.085, 8.376, 12.025], [9.017, 4.885, 18.623], [1.864, 0.216, 12.06], [1.942, 1.491, 18.276], [7.616, 6.246, 16.827], [0.629, 6.16, 15.258], [10.064, 0.916, 20.946], [3.548, 7.092, 18.222], [1.325, 7.082, 19.842], [10.115, 10.434, 13.83], [5.518, 1.354, 18.535], [6.816, 9.418, 18.667], [7.47, 3.289, 20.428], [6.858, 7.078, 12.749], [7.371, 9.724, 16.093], [7.633, 2.11, 17.026], [0.17, 2.757, 15.962], [7.153, 6.527, 14.139], [2.002, 6.632, 16.253]]}, "structure_after_r2SCAN": {"cell_angstrom": [10.5, 10.5, 30.0], "elements": "O O Si O O O O O O Si Si Si Si O O Si O Si O O O Si Si O O Si O O Si O O O O Si O Si Si O O Si O O O O O O O O Si O O O Si O O O O Si Si Si Si O Si Si O O O O O Si O O Hf O O Hf O Hf Hf O O O Hf Hf O O Hf O Hf O Hf O O O Hf O Hf O O O O O Hf O O O O O O O O O O O O O O O O Hf O O Hf Hf O O O Hf O O Hf Hf O O O Hf O O Hf Hf O Hf Hf Hf O O V V O Be O V O O V O Be O O O O O O V O O O O Be Be O Be Be V O O O", "tags": "110010010100100011101110111010101001111001101001011001010110000100111010212121212121211122222212111112212222111211112111111211222211222212212122111111111111111111111111111111111", "positions_angstrom": [[8.436, 8.69, 12.318], [4.5, 8.309, 9.911], [0.344, 5.976, 6.216], [9.718, 9.804, 5.405], [5.001, 1.857, 9.963], [4.152, 6.838, 7.903], [7.251, 0.693, 5.289], [9.204, 4.436, 11.343], [0.529, 8.757, 7.524], [5.841, 0.786, 10.799], [0.458, 9.596, 8.896], [3.5, 6.407, 6.476], [2.736, 0.584, 17.667], [6.832, 5.11, 6.766], [0.654, 3.058, 7.948], [5.507, 4.121, 6.635], [6.841, 10.474, 9.782], [9.568, 8.402, 11.156], [7.923, 5.563, 9.152], [6.113, 8.684, 7.909], [2.267, 2.196, 9.823], [5.182, 3.451, 9.738], [8.433, 5.681, 10.669], [4.323, 5.068, 6.019], [0.863, 5.043, 14.249], [1.776, 9.264, 11.512], [1.87, 1.869, 14.353], [5.189, 3.599, 8.143], [0.798, 2.064, 9.195], [5.562, 2.706, 5.763], [7.234, 6.008, 11.709], [8.28, 10.356, 7.492], [6.576, 1.52, 12.038], [6.818, 10.139, 8.176], [4.544, 0.043, 5.373], [2.703, 3.256, 10.966], [2.62, 1.19, 13.075], [4.783, 10.287, 11.471], [9.632, 9.33, 9.832], [5.759, 1.071, 5.926], [3.595, 9.379, 7.523], [7.286, 9.0, 17.574], [6.396, 3.932, 10.632], [9.48, 6.137, 7.146], [1.374, 4.093, 11.39], [8.721, 3.647, 7.496], [3.735, 7.748, 5.514], [1.697, 9.234, 9.891], [0.486, 8.895, 5.889], [10.232, 2.297, 10.394], [0.412, 8.576, 12.052], [1.92, 6.02, 6.694], [4.563, 8.34, 8.327], [5.718, 2.513, 17.543], [1.916, 9.595, 5.445], [3.85, 4.192, 10.367], [0.292, 7.362, 5.32], [4.556, 8.679, 11.48], [6.747, 2.323, 13.424], [8.717, 0.44, 6.021], [3.476, 9.358, 5.895], [0.119, 4.393, 5.738], [10.071, 3.192, 6.732], [10.401, 3.398, 11.591], [9.642, 1.796, 6.019], [0.574, 0.648, 8.52], [2.999, 5.935, 21.183], [9.92, 5.46, 16.367], [3.267, 2.431, 12.269], [8.234, 5.179, 7.633], [9.48, 6.896, 10.667], [5.866, 0.78, 7.522], [6.283, 6.105, 23.331], [4.326, 5.045, 19.078], [4.534, 7.218, 23.04], [6.563, 5.223, 15.395], [6.282, 4.732, 24.803], [4.359, 3.955, 20.762], [1.036, 3.441, 24.431], [5.972, 5.948, 21.065], [2.785, 4.732, 24.802], [6.365, 0.688, 21.342], [8.034, 8.692, 24.427], [10.05, 3.912, 17.939], [1.037, 9.947, 22.844], [7.733, 3.643, 16.22], [7.89, 1.654, 20.367], [-0.096, 2.712, 13.046], [2.783, 6.105, 23.328], [2.784, 9.982, 24.803], [9.784, 0.858, 23.327], [9.784, 4.735, 24.804], [2.784, 2.291, 24.858], [6.284, 7.541, 24.856], [1.123, 5.14, 20.494], [1.036, 4.696, 22.847], [1.15, 1.741, 20.282], [0.042, 3.413, 19.923], [9.857, 7.863, 17.615], [7.612, 0.834, 16.352], [3.356, 8.64, 20.86], [8.032, 4.696, 22.848], [8.034, 3.441, 24.43], [8.66, 2.305, 18.441], [9.784, 2.293, 24.855], [2.783, 7.541, 24.853], [4.534, 1.97, 23.04], [9.784, 7.544, 24.855], [10.187, 7.696, 14.578], [4.75, 5.44, 16.12], [6.48, 3.952, 13.38], [8.033, 9.946, 22.843], [9.797, 5.792, 21.257], [7.816, 7.259, 19.531], [7.951, 9.176, 14.968], [1.341, 4.976, 18.435], [8.034, 7.221, 23.039], [4.037, 0.324, 18.63], [6.632, 0.636, 18.963], [4.588, 10.466, 20.631], [4.74, 2.171, 20.067], [3.484, 1.279, 16.369], [1.301, 8.155, 18.086], [6.284, 0.856, 23.33], [0.941, 9.805, 19.521], [2.648, 0.622, 21.23], [9.783, 9.984, 24.796], [1.035, 8.691, 24.427], [4.534, 9.943, 22.846], [1.036, 1.973, 23.04], [7.956, 5.349, 20.539], [1.44, 8.871, 21.083], [4.535, 4.694, 22.845], [6.285, 2.291, 24.856], [6.285, 9.982, 24.802], [4.535, 8.689, 24.429], [2.423, 3.407, 20.787], [8.034, 1.972, 23.039], [2.784, 0.856, 23.331], [3.226, 5.445, 17.346], [1.034, 7.221, 23.038], [4.427, 7.092, 20.047], [9.783, 6.107, 23.331], [4.535, 3.44, 24.429], [2.047, 9.727, 17.154], [2.398, 3.952, 16.035], [1.222, 3.368, 14.994], [4.606, 0.659, 15.204], [5.508, 9.916, 15.796], [6.569, 4.604, 11.956], [3.658, 0.168, 13.846], [9.201, 9.06, 13.924], [8.147, 1.94, 13.993], [5.562, 8.826, 19.742], [8.171, 7.478, 17.906], [5.589, 7.929, 12.367], [9.534, 1.594, 13.672], [5.585, 1.906, 14.552], [3.038, 8.454, 12.043], [8.759, 5.06, 18.757], [1.744, 0.288, 12.084], [1.731, 1.655, 18.382], [7.375, 6.394, 16.906], [0.398, 6.298, 15.349], [9.775, 1.102, 21.087], [3.266, 7.267, 18.364], [1.046, 7.262, 19.982], [9.948, 10.55, 13.88], [5.25, 1.559, 18.686], [6.504, 9.599, 18.772], [7.218, 3.464, 20.549], [6.741, 7.091, 12.776], [7.118, 9.837, 16.17], [7.361, 2.257, 17.158], [0.011, 2.92, 16.042], [6.994, 6.574, 14.186], [1.741, 6.781, 16.369]]}, "run_times": ["melt and quench of 2 cells with the learned potential PET-MAD, 64 runs (177 atoms): 2,160 to 5,797 s each on 4 vCPUs (AMD EPYC, Intel Xeon).", "r²SCAN relaxation, 128 runs (177 atoms): 133 to 955 s each on 16 vCPUs (AMD EPYC, Intel Xeon).", "HSE06 single point, 4 runs (177 atoms): 702 to 1,275 s each on 16 vCPUs (AMD EPYC, Intel Xeon)."]}